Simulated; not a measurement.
{"fragment": "CH2CHC", "formula": "C3H3", "face": "Ir(211)", "about": "Part of a network of reactions for the thermal atomic layer deposition of Ir on itself. The slab was cut from the crystal at rev-vdW-DF2's lattice (a = 3.859 Å), and is 8.5 Å thick, with its lowest 50% of atoms held. It has (111) terraces three atoms wide, between (100) steps. In rev-vdW-DF2's tests of this slab with Cl, CO and an adatom, a finer k-mesh than the energies' moved an energy of adsorption by up to 0.008 eV (0.4%), a wider cell (where the site was the same) by 0.009 eV (0.5%), and more held layers by 0.02 eV (1.2%), where the percentages are of those energies' mean size.", "method": "Plane-wave PAW DFT. rev-vdW-DF2 made the structures and vibrations, from starts that learned potentials proposed, and r²SCAN+rVV10, optB88-vdW and RPBE are single points on those structures. optB88-vdW is close kin to rev-vdW-DF2, so their agreement shows little, and RPBE has no dispersion, so it binds large fragments too weakly. A star marks what is adsorbed. Each fragment is alone in its cell on a clean face, where a film that grows is crowded and rough. Energies are electronic, with no zero-point energy unless they say so. The slab is Ir72, with its lowest 36 atoms held, in a cell of 1.09 nm² by 25 Å, with a dipole correction. Its k-mesh is 2×2 shifted for structures and 3×3 shifted for energies, which are extrapolated from a Gaussian smearing of 0.2 eV. Each energy had a search for lower electronic states. rev-vdW-DF2's also tested for a magnet, and the other methods have spin only where it found one. Free molecules and solids were relaxed in rev-vdW-DF2 too, in cells and meshes of their own, and each method has one cutoff for them and the slab. Atoms count as bonded within 1.22 times the sum of their covalent radii plus 0.1 Å, and hollows of different stacking aren't told apart. Wavenumbers are with the slab held still, so by the reduced mass the stretch of a bond to one of its atoms is too low, by up to about half where that atom is much the lighter.", "search": "The learned potential PET-MAD relaxed 112 starts, which were made by docking it at random sites. It then tried 64 changes to the lowest. Another learned potential relaxed 144 more starts. DFT relaxed 5 of the proposed structures.", "known_errors": ["Against 9 binding energies of H, O and small molecules on Ru, Rh and Ir, derived from measurements, the mean absolute error was 0.33 eV (29% of the mean size) in rev-vdW-DF2, 0.49 (43%) in r²SCAN+rVV10, 0.33 (29%) in optB88-vdW and 0.29 (25%) in RPBE. In rev-vdW-DF2, all of them were too strong. RPBE's error is mostly that of NH₃ and two alkanes, which it binds too weakly or not at all. In rev-vdW-DF2, 7 differences between them of over 0.2 eV (0.61 on average) were 25% off, and 100% had the right sign. So rev-vdW-DF2 missed our pass mark (0.2 eV and 25%, with differences under 50% off and 85% right in sign). Trends between faces are barely tested. No measured case had a halogen, a precursor or a large ligand, or was on Mo or a compound.", "A random 75 early fragments were searched again, about three times as hard and from another seed. In rev-vdW-DF2 that found a state over 0.1 eV lower (3% of a mean formation energy) in 6 of them, by at most 0.8 eV. The larger ones among them had had about 50 to 65 starts on PET-MAD, where later ones have 112."], "first_starts_that_became_something_else_on_PET-MAD": {"cyclo[CCH2CH]*": 2}, "formation_energy_eV": {"reaction": "3 CH4(g) → CH2CHC* + 4.5 H2(g)", "rev-vdW-DF2": 1.95, "r²SCAN+rVV10": 2.1, "optB88-vdW": 2.1, "RPBE": 3.14, "range": "1.19 eV, 51% of their mean size (0.15 eV without RPBE)", "signs": "agree"}, "in_rev-vdW-DF2": {"bonded": "C to 3 Ir; C to 1 Ir (×2)", "bonds_to_the_slab_Å": {"C1–Ir(s)": [2.03, 2.04, 2.04], "C2–Ir(s)": [2.29], "C4–Ir(s)": [2.11]}, "own_bonds_Å": {"C1–C2": 1.47, "C2–H3": 1.1, "C2–C4": 1.49, "C4–H5": 1.1, "C4–H6": 1.1}, "bader_charge_e": -0.4, "bader_charges_e": {"C1": -0.36, "C2": -0.07, "H3": 0.07, "C4": -0.12, "H5": 0.04, "H6": 0.04}, "work_function_eV": {"clean": 5.53, "with_it": 5.14}, "d_band_centre_of_the_bonded_atoms_when_clean_eV": -2.1, "largest_move_of_a_slab_atom_Å": 0.14, "wavenumbers_cm-1": "150 267 341 420 472 518 575 694 800 945 1008 1056 1091 1244 1389 2946 2960 3025", "poses_and_their_eV_above_it_on_the_structures_mesh": [["C to 3 Ir; C to 1 Ir (×2)", 0.0], ["C to 3 Ir; C to 1 Ir; C to 2 Ir; H to 1 Ir", 0.13], ["C to 3 Ir; C to 1 Ir (×2)", 0.24], ["C to 3 Ir; C to 1 Ir (×2)", 0.35]], "structure_Å": "C1 0.00 0.00 0.13; C2 -0.76 -0.56 1.25; H3 -1.21 0.15 1.96; C4 -0.23 -1.86 1.77; H5 0.86 -1.87 1.93; H6 -0.78 -2.25 2.63; Ir(s) -1.23 0.61 -1.38; Ir(s) 0.92 -1.18 -1.26; Ir(s) 1.25 1.43 -0.58; Ir(s) -2.60 -1.19 0.04; Ir(s) -0.59 -3.02 0.04"}, "run_times": ["a search for a fragment's poses with the learned potential PET-MAD (78 atoms): 320 s on 16 vCPUs (AMD EPYC).", "relaxations with a learned potential, and not DFT (78 atoms): 16 s on one shared H100.", "rev-vdW-DF2 relaxation of a slab, 6 runs (72 to 78 atoms): 37 to 275 s each on 16 vCPUs (AMD EPYC, Intel Xeon).", "rev-vdW-DF2 single point on a slab, with a search for lower electronic states, 3 runs (72 to 78 atoms): 23 to 335 s each on 16 vCPUs (AMD EPYC).", "r²SCAN+rVV10 single point on a slab, with a search for lower electronic states, 2 runs (72 to 78 atoms): 120 to 593 s each on 16 vCPUs (AMD EPYC, Intel Xeon).", "optB88-vdW single point on a slab, with a search for lower electronic states, 2 runs (72 to 78 atoms): 48 to 51 s each on 16 vCPUs (AMD EPYC).", "RPBE single point on a slab, with a search for lower electronic states, 2 runs (72 to 78 atoms): 37 to 72 s each on 16 vCPUs (AMD EPYC, Intel Xeon).", "rev-vdW-DF2 force constants of an adsorbate by finite differences in the DFT code (78 atoms): 1,816 s on 16 vCPUs (Intel Xeon)."]}